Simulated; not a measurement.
{"material": "amorphous As₂₄In₁₆Ge₆Te₅₄", "family": "selector and phase-change alloys", "design": {"base": "Te", "second": "Ge", "second_percent": 6, "third": "As", "third_percent": 24, "fourth": "In", "fourth_percent": 16}, "nominal_atomic_percent": {"As": 24.0, "Ge": 6.0, "In": 16.0, "Te": 54.0}, "method": "One cell of this glass, which learned potentials quenched from the melt and DFT then relaxed. One cell's values scatter about the glass's. The melts were cooled under a load, which was chosen to bring six trial glasses near their measured densities. So fast a quench leaves more disorder than a real glass has, and the composition may really crystallise or unmix. VASP then calculated the cells in r²SCAN+rVV10 at one k-point, without spin. A cell counts as relaxed if no force is over 0.15 eV/Å. A learned potential proposes how the ions follow a strain or a field, and directions in which it slides are pinned. That can leave one cell's modulus a fifth too high. The moduli are Voigt's averages, an upper bound. Neighbours are counted within 0.4 Å of the sum of their covalent radii but not across four-membered rings, and their means are over the atoms. The mean bond length averages each kind of bond's median. The formation energy is from the elements' crystals and molecules, whose runs had their own cutoff and k-meshes, with no correction. The electrons' responses are plain r²SCAN's. The spectrum is of independent electrons on a finer mesh, with the empty bands raised by HSE06's shift. Tauc's line is fitted where α is 100,000 to 400,000 per cm. The index is at 1550 nm, from that spectrum alone. The index leaves out the defects' absorption, below the Tauc gap or under 0.25 eV in r²SCAN. A nearly gapless cell's index can be a fifth from the others'.", "check_against_measurements": {"summary": "Against measurements on chalcogenide films and glasses, this method's mean error, and its root-mean-square error in a change, were: density 3% low and 4% (32 cases, and 1 with no value); Young's modulus 14% low and 20% (32 cases); index 7% high and 11% (18 cases); dielectric constant κ 4% high and 24% (8 cases, and 2 with no value); Tauc gap 22% low and 29% (27 cases). Over amorphous materials of all sorts, they were 1% high and 2% for 50 bond lengths, and 1% high and 13% for 53 coordination numbers. Between like materials the Tauc gap did no better than predicting no change. There were too few cases to judge dielectric constant κ. No formation energy or thermal conductivity was compared.", "properties": {"density": {"bar": "met", "least_change_taken_as_resolved": "10%"}, "Young's modulus": {"bar": "missed, with an error in a change of 20%, against a bar of 13% and 44% for predicting no change", "least_change_taken_as_resolved": "22%"}, "refractive index": {"bar": "missed, with an error in a change of 11%, against a bar of 3.5% and 22% for predicting no change", "least_change_taken_as_resolved": "13%"}, "mean bond length": {"bar": "missed, with an error in a change of 2.7% among films, against a bar of 2% and 22% for predicting no change", "least_change_taken_as_resolved": "4%"}, "mean coordination number": {"bar": "missed, with an error in a change of 13% (15% among films), against a bar of 10% and 69% for predicting no change", "least_change_taken_as_resolved": "17%"}}, "failed": {"Tauc gap, between like materials": "an error in a change of 29%, against a bar of 9% and 24% for predicting no change"}}, "atoms_in_the_cell": {"As": 24, "Ge": 6, "In": 16, "Te": 54}, "density_g_per_cm3": 5.383, "youngs_modulus_gpa": 20.934, "mean_coordination": 2.98, "mean_bond_length_angstrom": 2.739, "formation_energy_ev_per_atom": -0.054, "static_dielectric_constant": 19.422, "refractive_index": 4.025, "tauc_gap_ev": 0.733, "bulk_modulus_gpa": 16.317, "shear_modulus_gpa": 8.138, "electronic_dielectric_constant": 12.987, "hse06_gap_between_levels_at_gamma_ev": 0.839, "failures": [], "structure_from_the_learned_potential": {"cubic_cell_side_angstrom": 14.79, "positions_angstrom": {"As": [[9.543, 1.526, 11.847], [12.392, 9.247, 1.994], [0.833, 10.32, 1.976], [11.564, 1.808, 13.262], [9.578, 7.429, 3.365], [14.306, 14.448, 5.62], [3.756, 4.351, 9.294], [11.467, 6.972, 1.874], [4.031, 2.453, 11.779], [8.426, 8.91, 1.765], [2.235, 12.903, 13.566], [6.235, 3.829, 8.875], [14.159, 1.802, 4.351], [3.13, 8.013, 9.507], [4.12, 0.896, 13.681], [5.981, 3.965, 0.31], [4.258, 13.589, 12.293], [2.935, 6.182, 7.823], [8.829, 10.846, 10.702], [9.791, 12.947, 9.8], [5.205, 6.111, 6.915], [10.05, 3.586, 8.876], [3.548, 12.731, 0.909], [14.229, 8.994, 0.32]], "Ge": [[3.008, 10.315, 0.749], [14.657, 3.233, 7.693], [12.715, 3.611, 11.992], [12.111, 12.443, 10.484], [5.231, 4.343, 12.808], [10.919, 3.423, 2.374]], "In": [[5.687, 13.508, 5.065], [12.392, 9.188, 8.737], [7.005, 9.635, 7.694], [10.497, 6.586, 13.968], [5.498, 10.119, 11.431], [8.158, 11.072, 3.267], [7.532, 4.41, 5.142], [11.124, 6.201, 5.941], [1.154, 11.427, 9.806], [4.097, 2.05, 5.601], [0.497, 0.637, 11.244], [2.864, 6.24, 0.396], [7.773, 0.714, 2.093], [14.722, 7.864, 6.138], [2.999, 8.028, 4.157], [11.171, 14.432, 3.197]], "Te": [[13.042, 7.122, 12.936], [8.43, 5.228, 2.574], [11.976, 10.065, 11.628], [5.209, 0.749, 3.134], [9.462, 8.829, 9.136], [0.101, 3.348, 10.467], [2.947, 9.924, 12.866], [1.356, 5.809, 4.84], [11.144, 5.265, 10.694], [3.759, 6.44, 12.58], [1.379, 10.17, 5.067], [9.265, 13.15, 1.563], [0.161, 12.744, 1.469], [6.817, 2.18, 6.838], [7.554, 4.83, 11.717], [4.468, 8.297, 1.702], [1.421, 0.758, 13.989], [8.154, 13.809, 6.341], [10.982, 1.267, 9.644], [5.58, 8.336, 5.512], [12.079, 8.818, 5.767], [6.538, 11.909, 9.49], [10.447, 9.69, 0.25], [6.068, 1.601, 10.363], [9.051, 11.178, 5.962], [13.52, 11.873, 8.329], [3.55, 3.631, 1.231], [6.825, 10.284, 13.902], [0.14, 10.102, 12.047], [13.996, 4.747, 14.004], [4.706, 4.823, 4.626], [8.571, 6.207, 7.029], [1.8, 1.372, 3.423], [12.319, 12.837, 5.08], [5.418, 11.209, 3.607], [9.182, 13.724, 12.235], [7.041, 1.662, 14.321], [14.52, 7.359, 8.876], [5.953, 12.847, 14.607], [11.851, 3.704, 6.978], [13.034, 1.39, 1.967], [9.482, 1.801, 4.088], [7.792, 7.011, 13.466], [13.136, 13.969, 12.298], [10.135, 3.716, 14.535], [3.347, 13.88, 6.52], [5.797, 7.793, 9.807], [2.687, 2.335, 8.076], [13.756, 0.701, 8.01], [0.445, 6.964, 1.656], [12.606, 5.299, 3.554], [1.938, 13.412, 4.006], [2.529, 13.928, 10.069], [2.991, 10.212, 8.032]]}}, "structure_relaxed_by_dft": {"cubic_cell_side_angstrom": 15.01, "positions_angstrom": {"As": [[9.722, 1.635, 12.054], [12.53, 9.505, 2.045], [0.892, 10.696, 2.078], [11.68, 2.002, 13.563], [9.677, 7.703, 3.25], [14.262, 14.734, 5.89], [3.744, 4.462, 9.466], [11.602, 7.213, 1.819], [4.081, 2.587, 12.182], [8.594, 9.139, 1.537], [2.417, 12.953, 13.7], [6.194, 3.891, 9.142], [14.08, 1.909, 4.66], [3.401, 8.085, 9.507], [4.183, 0.91, 14.013], [6.011, 4.104, 0.516], [4.414, 13.846, 12.549], [3.066, 6.237, 7.856], [9.012, 11.122, 10.663], [10.179, 13.206, 9.905], [5.302, 6.068, 6.849], [10.341, 3.736, 9.1], [3.687, 12.575, 0.855], [14.52, 9.292, 0.551]], "Ge": [[2.912, 10.211, 0.473], [0.034, 3.415, 8.094], [12.986, 3.662, 12.221], [12.469, 12.532, 10.633], [5.341, 4.482, 13.178], [10.687, 3.563, 2.511]], "In": [[5.629, 13.509, 5.097], [12.759, 9.314, 8.742], [7.299, 9.445, 7.624], [10.744, 6.803, 14.026], [5.734, 10.317, 11.327], [8.118, 11.234, 3.121], [7.676, 4.351, 5.108], [11.249, 6.188, 5.95], [1.394, 11.491, 9.814], [4.232, 1.915, 5.775], [0.576, 0.42, 11.566], [2.846, 6.308, 0.419], [7.649, 0.858, 2.327], [14.97, 7.834, 6.129], [3.004, 8.085, 4.102], [11.02, 14.8, 3.523]], "Te": [[13.43, 7.273, 13.233], [8.413, 5.517, 2.502], [12.443, 10.111, 11.665], [5.047, 0.578, 3.215], [9.788, 9.017, 9.253], [0.258, 3.204, 10.878], [3.256, 10.243, 12.659], [1.417, 5.795, 4.817], [11.538, 5.399, 10.863], [3.757, 6.52, 12.808], [1.228, 10.192, 4.853], [9.236, 13.522, 1.72], [14.872, 13.009, 1.66], [6.826, 2.261, 7.157], [7.63, 4.952, 11.976], [4.517, 8.327, 1.666], [1.528, 0.588, 14.289], [8.216, 13.692, 6.237], [11.311, 1.44, 9.932], [5.612, 8.301, 5.457], [12.31, 8.803, 5.805], [6.846, 11.972, 9.314], [10.696, 9.949, 0.167], [6.034, 1.709, 10.664], [9.089, 11.091, 5.818], [13.894, 12.061, 8.444], [3.501, 3.646, 1.199], [7.045, 10.449, 13.857], [0.4, 10.097, 12.025], [14.238, 4.854, 14.245], [4.796, 4.676, 4.625], [8.655, 6.286, 6.957], [1.526, 1.558, 3.7], [11.895, 13.598, 5.825], [5.381, 11.216, 3.605], [9.403, 14.028, 12.288], [7.158, 1.852, 14.738], [14.858, 7.446, 8.887], [6.071, 12.891, 14.809], [12.001, 3.709, 7.069], [12.954, 1.423, 2.305], [9.149, 1.816, 4.52], [7.971, 7.168, 13.609], [13.359, 14.049, 12.509], [10.402, 3.975, 14.784], [3.33, 14.124, 6.546], [6.046, 7.881, 9.878], [2.721, 2.418, 8.24], [14.181, 0.823, 8.285], [0.471, 7.154, 1.787], [12.567, 5.397, 3.451], [1.718, 13.79, 3.939], [2.641, 14.05, 10.296], [3.198, 10.221, 8.009]]}}, "run_times": ["melt and quench on a learned NEP in LAMMPS, and an anneal on PET-MAD-S 1.6, 6 runs (100 atoms): 972 to 1,035 s each on 4 vCPUs (AMD EPYC).", "r²SCAN+rVV10 relaxation in VASP, 6 runs (100 atoms): 629 to 1,709 s each on 16 vCPUs (AMD EPYC, Intel Xeon).", "r²SCAN response to a field in VASP, 3 runs (100 atoms): 1,800 to 3,199 s each on 16 vCPUs (AMD EPYC, Intel Xeon).", "r²SCAN+rVV10 force constants in VASP, 3 runs (100 atoms): 685 to 1,834 s each on 16 vCPUs (AMD EPYC, Intel Xeon).", "r²SCAN+rVV10 elastic constants in VASP, 6 runs (100 atoms): 928 to 1,884 s each on 16 vCPUs (AMD EPYC).", "HSE06 levels in VASP, 4 runs (100 atoms): 155 to 313 s each on 16 vCPUs (AMD EPYC).", "r²SCAN optical spectrum in VASP, 4 runs (100 atoms): 664 to 777 s each on 16 vCPUs (AMD EPYC).", "r²SCAN response to a field in VASP, with no result: 93 s on 16 vCPUs (Intel Xeon)."]}